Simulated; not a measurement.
{"formula": "GaNb4S8", "space_group": "F-43m", "property": "relaxed structure and ground state", "method": {"name": "optB86b-vdW", "program": "VASP 6.6.1", "in_general": "The crystal is relaxed with density functional theory in VASP, a plane-wave PAW code, using optB86b-vdW, a nonlocal van der Waals functional, with spin. DFT starts from a learned potential's guess (PET-MAD or PET-OMat) where that lies near the starting structure, and from the starting structure too where the guess goes far. A few collinear magnetic orders are tried wherever a moment survives, and the relaxation keeps the starting symmetry unless such an order lowers it. All this is at 0 K, for perfectly ordered crystals, without zero-point energy, spin–orbit coupling or a Hubbard U. VASP gives the energies, forces and stresses, and our own optimiser moves the atoms and the cell, with the stress corrected for the finite cutoff."}, "values": {"volume_Å3_per_atom": 19.15, "density_g_per_cm3": 4.65, "formation_energy_eV_per_atom": -1.109, "band_gap_eV": 0.0, "magnetic_order": "none"}, "structure": {"cell": {"a": 9.987}, "sites": [["Ga", "4a", 0, 0, 0], ["Nb", "16e", 0.3946, 0.3946, 0.3946], ["S", "16e", 0.1335, 0.1335, 0.1335], ["S", "16e", 0.6333, 0.6333, 0.6333]], "relaxed_in": "optB86b-vdW", "starting_structure": "a measured one from the Crystallography Open Database", "before_relaxation": {"space_group": "F-43m", "cell": {"a": 9.985}, "sites": [["Ga", "4a", 0, 0, 0], ["Nb", "16e", 0.3946, 0.3946, 0.3946], ["S", "16e", 0.1329, 0.1329, 0.1329], ["S", "16e", 0.6328, 0.6328, 0.6328]]}}, "measured": ["Measured at 293 K: a = 9.985 Å (Pocha et al., Journal of the American Chemical Society, 2005; COD 4100183). The relaxed volume is 0.1% larger. In the measured cell, the relaxed fractional coordinates put every atom within 0.01 Å of its measured place."], "notes_on_the_results": {"notes": ["Relaxed GaNb₄S₈: space group F-43m, 13 atoms in the primitive cell, 19.15 Å³ per atom, 4.65 g/cm³", "Neighbours: Ga has 4 S at 2.31 Å [GaS₄ tetrahedron]. Nb has 6 S (3 at 2.42 and 3 at 2.64 Å) and 3 Nb at 2.98 Å [NbS₆ octahedron, angles 77 to 102°]. S1 has 1 Ga at 2.31 Å and 3 Nb at 2.64 Å. S2 has 3 Nb at 2.42 Å.", "Formation energy: −1.109 eV per atom, from α-Ga (space group Cmce), bcc Nb (space group Im-3m) and orthorhombic S₈ (space group Fddd).", "Magnetism: no moments. No lower state came from starting with parallel spins.", "Band gap (optB86b-vdW): none, so it is a metal. The density of states at the Fermi level, averaged over about 0.1 eV, is 0.49 per eV per atom."]}, "run_times": {"this_calculation": ["VASP, optB86b-vdW single point, 4 runs (13 atoms): from 51 s (5×5×5 k-mesh, light settings) to 1.9 min (5×5×5 k-mesh, spin-polarised, light settings) on 16 vCPUs, summing to 5.4 min.", "The learned potential PET-OMat, finite-difference Hessian to precondition DFT's relaxation (13 atoms): 8 s on 4 vCPUs (Intel Xeon).", "VASP, optB86b-vdW relaxation (13 atoms, 5×5×5 k-mesh, 3 steps): 4.0 min on 16 vCPUs (AMD EPYC).", "VASP, optB86b-vdW single point with band energies (13 atoms, 6×6×6 k-mesh, bands at 32 k-points): 2.3 min on 16 vCPUs (AMD EPYC).", "Together these used 3.1 vCPU-hours."]}}